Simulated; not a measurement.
{"formula": "Mn(CO3)(SO4)", "space_group": "P2_1/m", "property": "band gap and magnetic moments under pressure", "method": {"name": "r²SCAN+U+rVV10 (U = 1.7 eV on Mn), from cells of slightly less and more volume with the shape and atoms relaxed, at 0 K", "program": "dft", "known_error": "In our tests of r²SCAN on nine mostly stiff crystals without moments, the gap's dE/d ln V was on average 1.0 eV from the measured one and its dE/dP 7 meV per GPa, though a soft crystal's error per GPa can be many times that, and those tests say nothing of a magnet's slopes."}, "notes": ["Its molecules, chains or layers are only weakly bound to one another, so the modulus, and any slope per GPa, is rough.", "The remaining notes are on the crystal's structure and ground state.", "In our tests on oxides, the gap in r²SCAN with a U missed measured ones by 0.5 eV on average, and was about as often too wide as too narrow.", "r²SCAN+U+rVV10 can choose the wrong magnetic order, or give one to a crystal that really has none."], "caution": "Some of these results are doubtful; see the notes after them.", "values": {"gap_slope_with_pressure_meV_per_GPa": 55.0, "gap_slope_with_log_volume_eV": -2.01, "least_direct_gap_slope_with_log_volume_eV": -2.25, "log_moment_slope_with_log_volume": 0.38, "hydrostatic_bulk_modulus_GPa": 36.5}, "structure": {"cell": {"a": 4.977, "b": 6.097, "c": 7.828, "beta": 96.38}, "sites": [["Mn", "2e", 0.208, 0.25, 0.3081], ["C", "2e", 0.2884, 0.25, 0.0219], ["S", "2e", 0.7355, 0.25, 0.5846], ["O", "2e", 0.0473, 0.25, 0.0807], ["O", "2e", 0.335, 0.25, 0.8749], ["O", "2e", 0.4418, 0.25, 0.5285], ["O", "2e", 0.4726, 0.25, 0.1601], ["O", "2e", 0.8805, 0.25, 0.4322], ["O", "4f", 0.1902, 0.5611, 0.3022]], "relaxed_in": "r²SCAN+U+rVV10 (U = 1.7 eV on Mn)", "starting_structure": "a calculated one from the Alexandria database"}, "ground_state": {"method": "r²SCAN+U+rVV10", "program": "dft", "energy_above_hull_meV_per_atom": 111, "band_gap_eV": 0.95, "magnetic_order": "antiferromagnetic"}, "notes_on_the_results": {"notes": ["With 2% less and more volume (steps of 0.02 in ln V), and the shape and atoms relaxed, in the same magnetic order, the pressure changes by +0.81 and −0.65 GPa, which is a bulk modulus of 36.5 GPa. Each 1% of volume changes a by 0.38%, b by 0.13% and c by 0.45%, and the angles too.", "The r²SCAN+U+rVV10 gap changes by +41 meV when squeezed and by −39 meV when stretched, so dE/d ln V is −2.01 eV and dE/dP is 55.0 meV per GPa.", "The least direct gap changes by +46 meV when squeezed and by −44 meV when stretched, so its dE/d ln V is −2.25 eV and its dE/dP is 61.6 meV per GPa.", "The integral of the spin density's size, which is 0.38 μB per atom, changes by −0.80% when squeezed and by +0.71% when stretched, so d ln m/d ln V is 0.38.", "Its elastic constants didn't settle whether the structure is mechanically stable, and these results are for it with its symmetry kept.", "The remaining notes are on the crystal's structure and ground state.", "In rougher runs, whose k-points may differ, another magnetic order lies only 1.4 meV per Mn above the one that is given, and has a gap in r²SCAN+U+rVV10 that is about 0.4 eV wider."]}, "run_times": {"this_property": ["r²SCAN+U+rVV10 relaxation in a fixed cell, 9 runs (20 atoms, 180 k-points, spin-polarised): from 41 s (3 steps) to 81 s (6 steps) on 16 vCPUs (AMD EPYC), summing to 9.2 min.", "r²SCAN+U+rVV10 single point with band energies, 3 runs (20 atoms, 180 k-points, spin-polarised): from 29 s (bands at 45 k-points) to 37 s (bands at 69 k-points) on 16 vCPUs (AMD EPYC), summing to 98 s.", "Together these used 2.9 vCPU-hours."]}}